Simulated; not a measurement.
{"formula": "Fe2NbS3", "space_group": "P2_1/m", "property": "magnetocrystalline anisotropy and orbital moments", "method": {"name": "r²SCAN with spin–orbit coupling, in the projected form, by second variation, summed by tetrahedra, without the spins' canting", "program": "dft", "known_error": "On 20 ferromagnetic metals in our tests, given their measured structures and orders, it had the measured easy direction for 16 and the anisotropy constant within a factor of two for 10, but another order can reverse its sign. r²SCAN has no unique form for spins that can tilt. On 60 random magnets with small cells, in the DFT code but with smearing, older PAW data and coarser k-meshes, the spin–orbit part in its multicollinear form, which we trust less, differed from the projected form's by a median of 21%, and had the other sign for 6."}, "notes": ["The anisotropy field is 2K/M, the magnetic hardness is √(K/μ₀M²), and the bound on the energy product is for a coercivity as large as that field.", "The anisotropy is for 0 K, and includes the dipolar energy. We haven't tested the orbital moments against measurements.", "An element's sites are numbered as they come in the structure.", "The remaining notes are on the crystal's structure and ground state.", "Without a U, r²SCAN+rVV10 can turn an insulating sulfide or selenide with moments into a metal, as r²SCAN did GaV₄S₈ in our tests, though most such metals had no gap in HSE06 either.", "r²SCAN+rVV10 can give a metal moments that are too large, or that the real one lacks, and can choose the wrong order.", "r²SCAN puts the magnetic metals Cr, Fe and Co too low in energy beside many of their compounds, so this crystal's energy above the hull may be too high."], "caution": "The crystal's structure or ground state is in some doubt; see the notes after the results.", "structure": {"cell": {"a": 6.893, "b": 3.415, "c": 9.469, "beta": 99.58}, "sites": [["Fe", "2e", 0.0556, 0.25, 0.4281], ["Fe", "2e", 0.5965, 0.25, 0.085], ["Nb", "2e", 0.2574, 0.25, 0.7092], ["S", "2e", 0.5902, 0.25, 0.8369], ["S", "2e", 0.7177, 0.25, 0.4899], ["S", "2e", 0.9278, 0.25, 0.1793]], "relaxed_in": "r²SCAN+rVV10", "starting_structure": "a guess, made by putting other elements into a known structure and scaling its cell"}, "values": {"anisotropy_constant_MJ_per_m3": 0.017, "anisotropy_energy_meV_per_magnetic_atom": 0.0058, "easy_axis": "b", "hard_axis": "[0.85 0 1]", "direction_is_clear_of_the_k_point_error": true, "anisotropy_field_T": 0.081, "magnetic_hardness_parameter": 0.28, "bound_on_the_energy_product_kJ_per_m3": 29, "spin_magnetisation_T": 0.53, "orbital_moments_μB": {"spins along b": {"Fe1": 0.058, "Fe2": 0.056, "Nb": -0.031}, "spins along [1 0 −0.37]": {"Fe1": 0.059, "Fe2": 0.049, "Nb": -0.022}}}, "ground_state": {"method": "r²SCAN+rVV10", "program": "dft", "energy_above_hull_meV_per_atom": 154, "magnetic_order": "ferrimagnetic", "kind_of_order_is_decided_in_this_method": false}, "notes_on_the_results": {"notes": ["Spin–orbit coupling is added to the collinear state by second variation. In r²SCAN the spin moments within atomic spheres are Fe1 2.83, Fe2 2.67, Nb −0.48, S1 0.04, S2 0.05, S3 0.04 μB. The magnetic atoms are taken to be those of Fe1 and Fe2.", "The easiest direction is b. Spins along [1 0 −0.37] cost 0.0058 meV per magnetic atom more, and along [0.85 0 1], the hardest, 0.3378. The barrier between the first two is K = 0.017 MJ/m³, to within about 0.007 from the k-points and how they are summed.", "In meV per magnetic atom, the energy along [1 0 −0.37] less that along b is made of −0.0229 from spin–orbit coupling in second variation with smearing, −0.0051 from removing the smearing and +0.0338 from the dipolar fields between the atoms (without a sample's shape). Half the change in each element's spin–orbit energy is Fe −0.0608, Nb +0.0262, S +0.0126. That splits what two elements cause together equally between them, and would add up to the first part if second order were exact.", "Orbital moments are means over a site's atoms, projected on orthogonalised (Löwdin) atomic orbitals, in second variation, and positive where parallel to the atom's spin.", "The dipolar part is summed over the spin density of the run without spin–orbit coupling. It leaves out each atom's field on itself, taking an atom to be all the points that lie nearest to it. With touching spheres as the atoms, it would be +0.0298 meV per magnetic atom, in place of +0.0338.", "In its projected form, r²SCAN sees the spin density only along the direction that is being tested, so a tilt of the spins away from that direction has no exchange field. Symmetry lets the spins cant when they lie along some of these directions. The projected form leaves out the energy of that canting, which can exceed the whole anisotropy, and reverse its sign.", "The finest k-mesh has 1,440 points. The directions' energies are summed on it by tetrahedra, which have no smearing but converge more slowly with the k-mesh. The density, the spin and orbital moments and the elements' shares have a Gaussian smearing of 0.1 eV. The PAW data and the cutoff, of 561 eV, are the defaults of the DFT code.", "The remaining notes are on the crystal's structure and ground state.", "The magnetic order is undecided, since the lowest states are too close to rank with confidence."]}, "run_times": {"this_property": ["r²SCAN single point (12 atoms, 180 k-points, spin-polarised): 2.2 min on 4 vCPUs (Intel Xeon).", "NumPy and SciPy, dipolar sum over the spin density: 22 s on 4 vCPUs (Intel Xeon).", "r²SCAN single point with force-theorem magnetic anisotropy, continued from the converged state (12 atoms, 180 k-points, 1,440-point k-mesh for the non-self-consistent bands, spin-polarised): 26 min on 4 vCPUs (Intel Xeon).", "Together these used 1.9 vCPU-hours."]}}